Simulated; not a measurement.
{"formula": "La2Cu3Ga4Sn", "space_group": "P-4m2", "property": "Bader charges", "method": {"name": "r²SCAN, with Bader's analysis of the density", "program": "our DFT code", "known_error": "In our tests on over 100 crystals, our DFT code's and VASP's mean charges of an element differed by 0.01 e in the median, and by about 0.3 e at most, in perchlorates, where our DFT code's match a calculation with all the electrons."}, "notes": ["Sites are numbered by element in the order of the structure's list, and are given only where an element's atoms differ by 0.05 e or more.", "A Bader charge is not an oxidation state: in a salt it's usually smaller, and in an alloy it also counts how the atoms share the space.", "Our own script averages the atoms' charges, and gives any maximum of the density on a bond between two like atoms of a non-metal or metalloid to those atoms.", "Electrons between the atoms, as in an electride, count as an atom's unless the density has a maximum there.", "The values leave out spin–orbit coupling."], "structure": {"cell": {"a": 4.283, "c": 10.595}, "sites": [["La", "2g", 0, 0.5, 0.2647], ["Cu", "1a", 0, 0, 0], ["Cu", "2g", 0, 0.5, 0.6197], ["Ga", "1c", 0.5, 0.5, 0.5], ["Ga", "1d", 0, 0, 0.5], ["Ga", "2g", 0, 0.5, 0.8459], ["Sn", "1b", 0.5, 0.5, 0]], "relaxed_in": "r²SCAN", "starting_structure": "a calculated one from the Alexandria database"}, "values": {"mean_charges_e": {"La": 1.48, "Cu": -0.51, "Ga": -0.29, "Sn": -0.27}, "charges_of_unlike_sites_e": {"Cu1": -0.33, "Cu2": -0.6, "Ga1": -0.2, "Ga2": -0.19, "Ga3": -0.38}, "mean_basin_volumes_Å3": {"La": 22.4, "Cu": 16.9, "Ga": 18.6, "Sn": 24.4}}, "ground_state": {"method": "r²SCAN", "program": "our DFT code", "energy_above_hull_meV_per_atom": 41, "magnetic_order": "none"}, "run_times": {"this_property": ["Our DFT code, r²SCAN single point with Bader charges (10 atoms, 432 k-points): 47 s on 4 vCPUs (AMD EPYC)."]}}